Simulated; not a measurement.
{"property": "capture of carriers at a defect's level", "host": "monoclinic ZrO₂", "formula": "ZrO2", "space_group": "P2_1/c", "defect": "N on a site of O", "symbol": "N_O", "level": "(+5/+4)", "lies_on": "site 2 of O's 2 kinds (3 Zr at a mean 2.09 Å in the crystal)", "series": ["Capture at the levels of N_O in monoclinic ZrO₂", "Capture at the (+5/+4) level of N_O in monoclinic ZrO₂, alone and with a neighbouring defect", "Capture at the (+5/+4) level of defects on a site of O in monoclinic ZrO₂", "Capture at the (+5/+4) level of N on an anion's site, in several hosts"], "method": "Every value is calculated by DFT, and not measured, in our plane-wave PAW DFT code. Each is under its method's name: the screened hybrid HSE06; DD-r²SCAN, which is r²SCAN with a share of 1/ε∞ = 0.206 of unscreened exact exchange; the middle-range hybrid HISS; or plain r²SCAN, whose gap is too narrow. The cell has 144 sites, on r²SCAN's lattice, with one mean-value k-point and smooth cutoffs centred on 510 eV (HSE06 and HISS) and 540 eV (DD-r²SCAN and r²SCAN). Each charge's start came from a search of many sites, shapes and spins in r²SCAN and HSE06, on an earlier build. HSE06 relaxed those starts. To find two states that a downhill path joins, one charge's structure is then given the other charge and relaxed. Each method relaxed both states at those spins, and followed each along the line through the minima, with closed shells kept unpolarised. Lower electronic states were searched for at both minima's structures, and not at the other points. The points take a looser SCF tolerance than the default, which moved a test's energy by under 0.2 meV. Where the carrier leaves its orbital on the defect, the difference of the two curves is extended as a straight line. Levels have Kumagai and Oba's correction (Phys. Rev. B 89, 195205), and count from that method's own band edges. The ions beyond the cell are added, as a second vibration that a point charge displaces, to the relaxation energies, Huang–Rhys factors, light, barriers and cross-sections. Cross-sections follow Alkauskas, Yan and Van de Walle (Phys. Rev. B 90, 075202), on each method's anharmonic curves. All take HSE06's electron–phonon coupling with the bands within 26 meV of the edge, uncorrected for the cell's charge, and a point charge's Sommerfeld factor at HSE06's harmonic mean mass. That analysis is by our own code. There is no spin–orbit coupling, dispersion term, vibrational entropy or narrowing of the gap by vibrations.", "lab_check": {"result": "This kind missed most of the marks that were set before it was compared with measurements. Only its levels passed. The figures are HSE06's, mostly for Si, Ge and GaN, and no gate oxide or silicon nitride was checked.", "levels": "Passed in HSE06 and DD-r²SCAN, and missed in the other two. 55 of 57 were found, and missed by 0.13 eV on average (10% of the gap), and by up to 0.67. DD-r²SCAN's missed by 0.13, HISS's by 0.18 and r²SCAN's by 0.28. Differences within a host missed by 0.14 eV, which is 90% of their mean size, though those over 0.2 eV had the right sign in 93% of pairs. The only three in oxides (Ga₂O₃ and ZnO) were all about 0.4 eV too shallow (34 to 71% of their depth). HSE06's gaps of GaN and AlN are 8% too narrow, and the other hybrids' 5 to 16% too wide. Oxides' gaps may be further off.", "relaxation_energies": "Missed. 20 were too large by 0.17 eV on average (53% of the measured mean), as an offset and not a factor, and the other hybrids' were larger still. In GaN about 0.07 eV of that comes from how the measured ones are defined. Changes within a host were good to 28%, and those over 0.1 eV had the right sign in 96% of pairs. Ten phonon energies were 37% too low, largely as they leave out the ions beyond the cell.", "light": "Missed. All 16 energies were too low, by 0.45 eV on average (17%; DD-r²SCAN's missed by 12% and HISS's by 11%) and by up to 1.3 in ZnO, though changes over 0.2 eV within a host all had the right sign. Ten widths in GaN were within 11% on average, but their order was unreliable.", "cross_sections": "Missed badly. 30 of 44 got a value. The 16 that release under three times their relaxation energy were off by a median factor of 10, and by up to 10⁵. The other 14 were off by a median factor of about 6,000, and by up to 10¹⁰ or more, nearly all too low, as were all 7 at attractive centres.", "barriers": "Missed. The cross-sections' own had a value for only 11, which missed by 0.02 eV on average, or as much as their size. Of the 16 classical barriers on the curves, 8 were under 0.1 eV, and the rest were 0.12 to 2.3 eV. So a high barrier or a small cross-section here doesn't show that the real capture is slow."}, "known_error": "A random sample, of 69 levels of 25 defects, was repeated in HSE06 in a cell about twice as large, at one k-point. In gaps over 2 eV the levels moved by 0.3% of the gap on average, the relaxation energies by 1.5% of their mean and the barriers by 5% of theirs. In narrower gaps those were 1.3%, 7% and 27%, the last mostly in a few cases. Cross-sections typically moved under twofold, but at worst by over 10⁵ (in Ge). By the later, fuller set of those repeats, about one in nine distances between the minima, and one in seven Huang–Rhys factors, moved by 10% or more. Searching 26 crossings in all coordinates changed their barriers by about 20% of their mean, and lowered 5 by over 0.1 eV. In a small cell, VASP's HSE06 repeated 172 sums of the two relaxation energies to 0.3% of their mean in the wider gaps, and to 0.5% in the narrower. In one more it ended in another electronic state, and was 55% higher. A barrier that rests on an extended curve is rough. Searching 61 defects again, with three times the random moves, found a lower state at 7 of their 183 stable charges (4%).", "definitions": "Q is the mass-weighted distance along the straight line from the higher charge's minimum (x = 0) to the lower's (x = 1). A charge's relaxation energy is its energy at the other's structure above its own minimum. Its phonon energy is from the cell's curvature along Q about that minimum, and its Huang–Rhys factor counts the phonons in its relaxation. A barrier on the curves is the least classical energy at which the two states meet, with the carrier at its band's edge. Tunnelling or a crossing off the line can make a real activation energy far lower, and a repulsive centre's field adds to it. Marcus's is (released − λ)²/4λ, for the mean relaxation energy λ, where the two are within twofold. A capture is inverted if it releases more than the final charge's relaxation energy. Light's energies are vertical ones, between the level and that band's edge. They're given where they lie in the gap and both charges keep the carrier on the defect, and don't show that it glows. A width is at half height, for a Gaussian. It takes one vibration along the line for all those in the cell, and so is narrower than they would give wherever soft and stiff ones both take part. A cross-section is for direct capture by many phonons alone, into one final structure, and is the coefficient over √(3kT/m), with the density-of-states mass. It leaves out capture through excited or hydrogen-like states, other vibrations, Auger capture and light, so a real one can be far larger. The carrier is taken to be in its band, though many oxides trap holes by themselves. A host's atom between the sites, with an empty site beside it, has sometimes just swung aside by about 1 Å, with its bonds whole. A small v is a vacancy.", "notes_with_values_in_HSE06_unless_they_name_another_method": ["In this host HSE06 traps a hole with no defect, about 0.18 eV from its band's edge. So a defect binds one only by as much as its level is deeper than that.", "Some of these results are doubtful; see the notes after them."], "band_gap_eV": {"HSE06": 5.29, "DD-r²SCAN": 6.01, "HISS": 6.14, "r²SCAN": 4.15}, "level_above_valence_band_eV": {"HSE06": 0.88, "DD-r²SCAN": 1.03, "HISS": 1.19, "r²SCAN": 0.11}, "distance_between_the_minima_u½Å": {"HSE06": 2.29, "DD-r²SCAN": 2.25, "HISS": 2.28, "r²SCAN": 2.16}, "longest_move_of_an_atom_Å": {"HSE06": 0.25, "DD-r²SCAN": 0.24, "HISS": 0.24, "r²SCAN": 0.24}, "part_of_each_relaxation_energy_from_ions_beyond_the_cell_eV": 0.27, "states": [{"charge": 5, "net_spin_μB": 0, "structure_in_HSE06": "One N lies between the sites, with 2 O at 1.24 to 1.25 Å and 2 Zr at 2.47 to 2.75 Å. A 3-fold site of O is empty, 2.21 Å from the N. Of the host's other atoms, these have drawn apart: Zr–O from 2.16 to 2.88 Å.", "relaxation_energy_eV": {"HSE06": 1.36, "DD-r²SCAN": 1.39, "HISS": 1.52, "r²SCAN": 1.04}, "phonon_energy_meV": {"HSE06": 41, "DD-r²SCAN": 43, "HISS": 44, "r²SCAN": 39}, "Huang_Rhys_factor": {"HSE06": 30.0, "DD-r²SCAN": 29.0, "HISS": 32.0, "r²SCAN": 23.0}}, {"charge": 4, "net_spin_μB": 1, "structure_in_HSE06": "One N lies between the sites, with 2 O at 1.33 to 1.35 Å and 2 Zr at 2.43 to 2.61 Å. A 3-fold site of O is empty, 2.14 Å from the N.", "relaxation_energy_eV": {"HSE06": 1.42, "DD-r²SCAN": 1.47, "HISS": 1.55, "r²SCAN": 1.26}, "phonon_energy_meV": {"HSE06": 45, "DD-r²SCAN": 46, "HISS": 47, "r²SCAN": 44}, "Huang_Rhys_factor": {"HSE06": 29.0, "DD-r²SCAN": 29.0, "HISS": 30.0, "r²SCAN": 26.0}}], "electron_capture": {"reaction": "N_O(+5) + e⁻ → N_O(+4)", "centre": "attractive", "energy_released_eV": {"HSE06": 4.41, "DD-r²SCAN": 4.98, "HISS": 4.94, "r²SCAN": 4.04}, "barrier_rests_on_an_extended_curve_in": "DD-r²SCAN, HISS and r²SCAN", "barrier_on_the_curves_eV": {"DD-r²SCAN": "over 2.5", "HISS": "over 2.5"}, "Marcus's_barrier_eV": {"HSE06": 1.64, "DD-r²SCAN": 2.19, "HISS": 1.88, "r²SCAN": 1.81}, "emitted_light_eV": {"HSE06": 2.99, "DD-r²SCAN": 3.5, "HISS": 3.39, "r²SCAN": 2.78}, "its_width_at_0_K_eV": {"HSE06": 0.61, "DD-r²SCAN": 0.64, "HISS": 0.65, "r²SCAN": 0.59}, "doubts_on_the_cross_section": "In HSE06 the capture releases over three times its relaxation energy, where one vibration gives far too little, and other routes usually take over. An attractive centre often captures much faster through its hydrogen-like states.", "direct_multiphonon_cross_section_at_300_K_cm²": {"HSE06": "under 1e-24", "DD-r²SCAN": "under 1e-24", "HISS": "under 1e-24", "r²SCAN": "under 1e-24"}, "in_HSE06": {"coupling_eV_per_u½Å": 0.018, "coupling_taken_at": "N_O(+4)", "Sommerfeld_factor_at_300_K": 49.0}}, "hole_capture": {"reaction": "N_O(+4) + h⁺ → N_O(+5)", "centre": "repulsive", "energy_released_eV": {"HSE06": 0.88, "DD-r²SCAN": 1.03, "HISS": 1.19, "r²SCAN": 0.11}, "barrier_on_the_curves_eV": {"HSE06": 0.05, "DD-r²SCAN": 0.03, "HISS": 0.02}, "Marcus's_barrier_eV": {"HSE06": 0.05, "DD-r²SCAN": 0.03, "HISS": 0.02, "r²SCAN": 0.23}, "absorbed_light_that_frees_the_carrier_eV": {"HSE06": 2.3, "DD-r²SCAN": 2.51, "HISS": 2.75, "r²SCAN": 1.38}, "doubts_on_the_cross_section": "In HSE06 and DD-r²SCAN the curves cross close to the minimum at which the coupling was taken, where a coupling that is linear in the move vanishes, so the cross-section may be off tenfold or more, mostly by being too small. A point charge overstates the repulsion of so heavy or weakly screened a carrier.", "direct_multiphonon_cross_section_at_300_K_cm²": {"HSE06": "under 1e-24", "DD-r²SCAN": "under 1e-24", "r²SCAN": "under 1e-24"}, "in_HSE06": {"coupling_eV_per_u½Å": 0.012, "coupling_taken_at": "N_O(+4)", "Sommerfeld_factor_at_300_K": 9.4e-09}}, "agreement_between_methods": {"the_level_lies": {"in the gap's lower half": "HSE06, DD-r²SCAN, HISS and r²SCAN"}, "the_lower_barrier_on_the_curves_is": {"the hole's": "HSE06, DD-r²SCAN, HISS and r²SCAN"}, "the_electron's_capture_is": {"inverted": "HSE06, DD-r²SCAN, HISS and r²SCAN"}, "the_hole's_capture_is": {"not inverted": "HSE06, DD-r²SCAN, HISS and r²SCAN"}, "range_of_λ_among_the_hybrids_as_percent_of_its_mean": 10}, "atoms_in_HSE06": {"orbital_that_takes_the_carrier": "By Löwdin's projections at x = 0.5 and one k-point, which can make like atoms differ, it has 50% on N1 (mostly p), 20% on O1 (mostly p) and 15% on O2 (mostly p), and 1% on the half of the atoms that is furthest from the defect.", "bonds_and_near_distances_that_change_most_Å_from_+5_to_+4": ["Zr6–O1 2.878 → 2.570", "Zr4–N1 2.747 → 2.608", "Zr5–O2 2.466 → 2.346", "Zr4–O1 2.400 → 2.294", "O2–N1 1.251 → 1.350", "N1–O1 1.235 → 1.334"], "columns": "atom | place at x = 0, in Å from the defect's middle | move to x = 1, in Å | moments at x = 0 and 1, in μB | Bader charges likewise", "nearest_atoms": ["N1 | -0.07 0.93 0.59 | -0.05 -0.07 -0.02 | 0.00 0.56 | 0.56 0.19", "O1 | -0.34 0.03 1.38 | 0.04 0.03 0.24 | 0.00 0.18 | -0.70 -0.85", "O2 | -0.67 1.99 0.87 | 0.02 0.07 0.00 | 0.00 0.13 | -0.73 -0.87", "O3 | 2.10 -0.52 0.21 | 0.03 0.00 0.03 | 0.00 0.00 | -1.40 -1.40", "Zr1 | 1.38 0.77 -1.41 | -0.03 0.00 0.04 | 0.00 0.01 | 2.71 2.72", "Zr2 | -1.88 -2.12 -0.92 | 0.01 0.01 0.00 | 0.00 0.00 | 2.69 2.69", "Zr3 | 0.97 -1.88 1.37 | -0.02 0.05 0.03 | 0.00 0.01 | 2.69 2.70", "O4 | -0.86 -2.52 0.92 | 0.00 -0.01 -0.01 | 0.00 0.00 | -1.34 -1.35", "O5 | 0.38 -0.28 -2.90 | -0.02 0.00 0.02 | 0.00 0.00 | -1.35 -1.36", "O6 | -0.41 1.80 -1.68 | 0.02 0.05 -0.04 | 0.00 0.01 | -1.32 -1.32", "O7 | 2.03 2.16 0.10 | 0.01 0.00 -0.01 | 0.00 0.02 | -1.37 -1.37", "O8 | -0.43 -3.37 -1.62 | -0.01 -0.01 0.00 | 0.00 0.00 | -1.34 -1.34", "Zr4 | -2.48 0.98 1.89 | 0.09 0.00 -0.05 | 0.00 0.01 | 2.68 2.71", "Zr5 | 1.00 3.75 1.34 | -0.04 -0.04 -0.01 | 0.00 0.02 | 2.71 2.72", "O9 | 1.73 -0.56 2.93 | 0.10 -0.01 0.03 | 0.00 0.01 | -1.39 -1.39", "Zr6 | 0.43 0.67 4.08 | -0.01 -0.01 -0.06 | 0.00 0.01 | 2.73 2.73"]}, "curves_in_HSE06": {"columns": "x | Q in u½Å | the cell's energy in eV above its own minimum, of N_O(+5) | of N_O(+4). Brackets mark a point that the curve leaves out, as one charge's electrons are changing their state there or before it, and a dash one that wasn't obtained.", "points": ["-1.68 | -3.85 | 2.593 | (6.137)", "-1.21 | -2.76 | 1.384 | 4.541", "-0.77 | -1.76 | 0.584 | 3.173", "-0.36 | -0.82 | 0.133 | 2.016", "0.00 | 0.00 | 0.000 | 1.154", "0.25 | 0.57 | 0.068 | 0.670", "0.50 | 1.14 | 0.273 | 0.306", "0.75 | 1.72 | 0.616 | 0.078", "1.00 | 2.29 | 1.087 | 0.000", "1.34 | 3.06 | 1.879 | 0.146", "1.68 | 3.85 | (2.774) | 0.603", "2.03 | 4.66 | (3.690) | 1.399", "2.41 | 5.52 | – | 2.594"]}, "host_crystal": {"primitive_cell_Å": ["5.1534 0.0000 -0.0098", "0.0000 5.2249 0.0000", "-0.8617 0.0000 5.2606"], "supercell_matrix": [[-1, -2, -1], [1, -2, 1], [-2, 1, 1]], "nearest_image_Å": 12.5, "means_over_directions_in_r²SCAN": {"optical_permittivity": 4.86, "static_permittivity": 20.1, "mean_longitudinal_optical_phonon_meV": 87}, "masses_of_one_band_and_valley_in_HSE06": {"electron": {"density_of_states": 3.1, "harmonic_mean": 1.4}, "hole": {"density_of_states": 3.3, "harmonic_mean": 2.6}}}, "notes_on_the_results": {"notes_with_values_in_HSE06_unless_they_name_another_method": ["In N_O(+5), N has left its site.", "At the other charge's structure N_O(+5) has a lower electronic state than the one whose values are given: by 0.06 eV in r²SCAN (net spin 0 μB).", "In N_O(+4), N has left its site.", "In HISS the charge correction of N_O(+5) is large or fits poorly, so the level is less sure."]}, "run_times": ["HSE06 relaxation and search for lower electronic states in our DFT code, 3 runs (144 atoms): 25 to 33 s each on one H100.", "HSE06 in our DFT code: both charges' relaxations, the points of both curves, and the searches for lower electronic states (144 atoms): 184 s on one H100.", "HSE06 relaxation of the perfect supercell, and band edges in the primitive cell, in our DFT code (144 atoms): 16 s on one H200.", "HSE06 electron–phonon couplings with the band edges in our DFT code (144 atoms): 155 s on one H100.", "DD-r²SCAN in our DFT code: both charges' relaxations, the points of both curves, and the searches for lower electronic states (144 atoms): 216 s on one H100.", "DD-r²SCAN relaxation of the perfect supercell, and band edges in the primitive cell, in our DFT code (144 atoms): 24 s on one H200.", "HISS in our DFT code: both charges' relaxations, the points of both curves, and the searches for lower electronic states (144 atoms): 222 s on one H100.", "HISS relaxation of the perfect supercell, and band edges in the primitive cell, in our DFT code (144 atoms): 33 s on one H200.", "r²SCAN in our DFT code: both charges' relaxations, the points of both curves, and the searches for lower electronic states (144 atoms): 1,016 s on 32 vCPUs (AMD EPYC 9755).", "r²SCAN relaxation of the perfect supercell, and band edges in the primitive cell, in our DFT code (144 atoms): 12 s on 32 vCPUs (AMD EPYC)."]}